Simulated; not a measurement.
{"formula": "Rb2LaYS4", "space_group": "P2/m", "property": "relaxed structure and formation energy", "method": {"name": "r²SCAN+rVV10", "program": "dft"}, "notes": ["A learned potential took the relaxation's first steps, and DFT finished it. No distortion of lower symmetry was looked for, except any that an order of spins or orbitals brings, so the crystal may be unstable against one.", "The hull is built from a list of measured and predicted phases of these elements, in the same method. Most of those were relaxed by a learned potential and then loosely by DFT, which in a few left the potential's cell as it was.", "In our tests the cohesive energies of 22 transition metals missed by 0.4 eV per atom on average, and a compound carries its elements' errors in proportion.", "A label such as Rb1 counts that element's sites, in the structure's order.", "The formation energy is relative to bcc Rb, double hcp La, hcp Y (ferromagnetic in r²SCAN+rVV10, unlike the real metal; the moments lower that metal by about 40 meV per Y atom) and orthorhombic S₈.", "Our list of phases has no other structure of this formula, so none was compared.", "The gap in r²SCAN+rVV10 is typically 20 to 30% too narrow, by our tests."], "structure": {"cell": {"a": 7.231, "b": 4.17, "c": 7.98, "beta": 107.51}, "sites": [["Rb", "1a", 0, 0, 0], ["Rb", "1e", 0.5, 0.5, 0], ["La", "1f", 0, 0.5, 0.5], ["Y", "1g", 0.5, 0, 0.5], ["S", "2m", 0.2449, 0, 0.6993], ["S", "2n", 0.2788, 0.5, 0.3047]], "relaxed_in": "r²SCAN+rVV10", "before_relaxation": {"source": "a calculated one from the Alexandria database", "space_group": "P2/m", "cell": {"a": 7.283, "b": 4.204, "c": 8.068, "beta": 107.47}, "sites": [["Rb", "1a", 0, 0, 0], ["Rb", "1e", 0.5, 0.5, 0], ["La", "1f", 0, 0.5, 0.5], ["Y", "1g", 0.5, 0, 0.5], ["S", "2m", 0.243, 0, 0.6963], ["S", "2n", 0.2788, 0.5, 0.3069]]}}, "values": {"formation_energy_eV_per_atom": -2.175, "energy_above_hull_meV_per_atom": 11, "cohesive_energy_eV_per_atom": 4.99, "band_gap_eV": 2.73, "gap_is_direct": true, "least_direct_gap_eV": 2.73, "density_g_per_cm3": 3.81, "volume_Å3_per_atom": 28.68, "magnetic_order": "none", "dimensions_of_bonding": 3, "is_polar": false, "nearest_neighbours_Å": {"Y–S": 2.77, "La–S": 2.88, "Rb–S": 3.29}, "neighbours": {"Rb1": "6 S (4 at 3.37 and 2 at 3.38 Å) [RbS₆ octahedron, angles 76 to 104°]", "Rb2": "6 S at 3.29 Å [RbS₆ octahedron, angles 76 to 104°]", "La": "6 S (4 at 2.88 and 2 at 2.90 Å) [LaS₆ octahedron, angles 83 to 97°]", "Y": "6 S (2 at 2.77 and 4 at 2.80 Å) [YS₆ octahedron, angles 84 to 96°]", "S1": "1 Y at 2.77 Å, 2 La at 2.88 Å and 3 Rb (2 at 3.29 and 1 at 3.38 Å)", "S2": "2 Y at 2.80 Å, 1 La at 2.90 Å and 3 Rb (1 at 3.29 and 2 at 3.37 Å)"}, "lowest_mixture_of_other_formulas": [{"formula": "RbLaS2", "space_group": "R-3m", "share_of_atoms": 0.5, "formation_energy_eV_per_atom": -2.191, "structure_is_from": "the Materials Project"}, {"formula": "RbYS2", "space_group": "R-3m", "share_of_atoms": 0.5, "formation_energy_eV_per_atom": -2.182, "structure_is_from": "the Materials Project"}], "energy_above_that_mixture_meV_per_atom": 11}, "notes_on_the_results": {"notes": ["Through its 6 S, La shares edges with 2 La and 4 Y. Through its 6 S, Y shares edges with 4 La and 2 Y. That count leaves out Rb.", "No moments survive from a start with parallel spins.", "The band gap is direct, at Γ. The conduction bands are as low at the zone-boundary point k = (0.5, 0.5, −0.5), to within 0.01 eV. Here k is in the reciprocal axes of the conventional cell."], "on_the_method": {"known_error": "On compounds with a large volume per atom in our tests, it missed measured formation enthalpies by 0.06 eV per atom and volumes by 1.7% on average. Its competing phases and elements may have used any of our builds. Put on one zero, their energies agreed within 0.13 meV per atom in nine of ten, but about one magnetic run in fifty ended in another state."}}, "run_times": {"relaxation_and_ground_state": ["The learned potential PET-MAD, first guess at the structure, which DFT may not use (8 atoms): 13 s on 4 vCPUs (AMD EPYC).", "r²SCAN+rVV10 single point, 2 runs (8 atoms): 11 s (36 k-points, spin-polarised) and 24 s (168 k-points) on 4 vCPUs (Intel Xeon).", "r²SCAN+rVV10 relaxation (8 atoms, 36 k-points, 5 steps): 23 s on 4 vCPUs (Intel Xeon).", "r²SCAN+rVV10 single point with band energies (8 atoms, 48 k-points, bands at 96 k-points): 4 s on 16 vCPUs (AMD EPYC).", "r²SCAN+rVV10 single point with band energies (8 atoms, 48 k-points, bands at 21 k-points): 11 s on 4 vCPUs (Intel Xeon).", "Together these used 6.5 vCPU-minutes."]}}